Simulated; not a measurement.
{"formula": "CaGa4O7", "space_group": "C2/c", "property": "a calculation that gave no result", "of": {"calculation": "a search for hops in a learned potential", "settings": {"ion": "O", "by": "interstitial"}}, "method": {"name": "a search for hops in a learned potential, for the crystal as relaxed in r²SCAN", "program": "UPET 0.3.1, and the DFT code"}, "notes": ["The remaining notes are on the crystal's structure and ground state.", "The gap in r²SCAN is typically 20 to 30% too narrow, by our tests."], "structure": {"cell": {"a": 13.113, "b": 9.119, "c": 5.617, "beta": 104.78}, "sites": [["Ca", "4e", 0, 0.2066, 0.25], ["Ga", "8f", 0.121, 0.4365, 0.7447], ["Ga", "8f", 0.16, 0.0852, 0.8134], ["O", "4e", 0, 0.464, 0.25], ["O", "8f", 0.1136, 0.25, 0.6355], ["O", "8f", 0.1141, 0.0659, 0.0935], ["O", "8f", 0.1929, 0.4384, 0.0801]], "relaxed_in": "r²SCAN", "starting_structure": "a measured one from the Crystallography Open Database"}, "ground_state": {"method": "r²SCAN", "program": "dft", "energy_above_hull_meV_per_atom": 0, "magnetic_order": "none"}, "notes_on_the_results": {"notes": ["No barrier is given for interstitial O, since the search in the learned potential failed to reach the saddle of a hop that may decide the barrier, and a second search, in PET-OMat, gave no sound path either. So DFT had no sound path to calculate. The search ran in the learned potential PET-MAD, in a supercell of 48 atoms that repeats every 8.7 Å, with the crystal's lattice held. The interstitial and its saddles were then relaxed again in a cell of 288 atoms (16.8 Å), whose energies are given. The potential has no notion of charge. The interstitial can rest in several forms. Form A is at (0.64, 0.66, 0.09), with 1 Ga at 1.88 Å and 1 O at 1.49 Å. Form B, which is 0.10 eV higher, is at (0.05, 0.25, 0.68), with 2 Ga at 1.95 to 2.22 Å and 1 O at 1.57 Å. Form C, which is 0.05 eV higher, is at (0.35, 0.59, 0.28), with 1 Ga at 1.88 Å and 1 O at 1.48 Å. Form D, which is 0.16 eV higher, is at (0.03, 0.02, 0.02), with 2 Ca at 2.30 to 2.45 Å and 1 O at 1.54 Å. Form F, which is 0.46 eV higher, is at (0.02, 0.45, 0.14), with 1 Ga at 1.89 Å and 1 O at 1.46 Å. Form H, which is 0.58 eV higher, is at (0.05, 0.45, 0.32), with 1 Ga at 1.87 Å and 1 O at 1.42 Å. Form E is 0.30 eV higher and G is 0.56 eV higher. Energies are counted from the interstitial's lowest form. The interstitial's lowest hops are one from form C to form D, in which 2 atoms move together, by 1.20 and 0.77 Å, with its saddle at 0.23 eV; one from form A to form D, in which 2 atoms move together, by 1.95 and 0.90 Å, at 0.43 eV; one from form A to form C, in which 2 atoms move together, by 0.90 and 0.77 Å, at 0.44 eV; one from form C to form B, in which 2 atoms move together, by 2.82 and 0.77 Å, at 0.74 eV (2.06 in the smaller cell); one from form F to form H, of 0.74 Å, at 0.79 eV. Of 80 candidate hops, 34 were followed to a saddle. As the potential relaxes them, without DFT, the hops that it followed to a saddle cross the crystal along c at 1.03 eV, which fails a check and may be far off. That figure doesn't count as a value. As the potential relaxes it, a form of the interstitial has equivalent places 0.7 Å apart, which the search counts as one. No saddle was sought for the step between them, so if the path needs that step, the barrier may be higher. Halfway along, and roughly relaxed by the potential in the smaller cell, one hop whose saddle wasn't reached lies at 0.69 eV. The search broke down there, so that is no result. Its band had its highest image at 25.66 eV when given up, which is no result either. The search was then repeated with PET-OMat as the potential. As the potential relaxes them, without DFT, the hops that it followed to a saddle cross the crystal along c at 0.29 eV, which fails a check and may be far off. That figure doesn't count as a value. As the potential relaxes it, a form of the interstitial has equivalent places 0.5 Å apart, which the search counts as one. No saddle was sought for the step between them, so if the path needs that step, the barrier may be higher. Halfway along, and roughly relaxed by the potential in the smaller cell, one hop whose saddle wasn't reached lies at 0.64 eV. The search broke down there, so that is no result. Its band had its highest image at 9.60 eV when given up, which is no result either. Every barrier, place, length and energy here, but the perfect crystal's, comes from structures that the learned potential relaxed and DFT didn't. Fixed settings of the search for hops, unless a run says otherwise: BFGS relaxes the defect's forms to 0.015 eV/Å or for 150 steps, whichever comes first. Each hop is first relaxed halfway along, in up to 5 of the roomiest ways past the atoms in between. Only hops that may bear on a barrier, and a few more, get a band, by one of those ways. Another way gets one only if its middle lies below that band's top, so a lower way can be missed. A band starts with 5 to 9 images between its ends, and has springs of 1 eV/Å² and the improved tangent. FIRE moves it to 0.3 eV/Å or for 25 steps, and then, with its top image climbing and looser limits for the others, to 0.04 eV/Å or for 80 steps. A band that passes a resting place is split there. A top image that hasn't settled is then moved on its own, by BFGS. A hop is given up if its ends relax to other places, if over 0.12 eV/Å is left on its top image, or if an atom jumps over 2.2 Å between images. In a larger cell BFGS relaxes each form and saddle to 0.01 eV/Å or for 110 steps, with a saddle kept from moving along its band. Any band still running 120 minutes into the search is stopped, and so is any relaxation at 180 minutes. Within one search, any second potential only recalculates the energies, with no atom moved, and its figures aren't given here."]}, "run_times": {"this_calculation": ["The learned potential PET-MAD, relaxations and nudged elastic bands for an interstitial's hops, then single points of the smaller cell in PET-OMat (49 atoms, at least 34 paths, minima and saddles relaxed again with 289 atoms): 2.2 h on 16 vCPUs (AMD EPYC).", "The learned potential PET-OMat, relaxations and nudged elastic bands for an interstitial's hops, then single points of the smaller cell in PET-MAD (49 atoms, at least 31 paths, minima and saddles relaxed again with 289 atoms): 2.1 h on 16 vCPUs (Intel Xeon).", "Together these used 68 vCPU-hours."]}}